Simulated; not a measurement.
{"formula": "CaNiRhGa2", "space_group": "I-4m2", "property": "plasma frequency and Fermi velocity", "method": {"name": "r²SCAN", "program": "The DFT code and BoltzTraP2 26.3.1", "known_error": "In our tests on 28 metals, its plasma frequencies missed the measured ones by 13% in the median and were mostly too high, most of all in the magnets Fe and FeSn, at 1.7 and 2.6 times the measured."}, "notes": ["BoltzTraP2 interpolated the bands from 210 irreducible k-points. The sums over the Fermi surface are at 300 K, without spin–orbit coupling. The plasma frequency is Drude's, unscreened. All electrons are taken to have one mean free path λ, which isn't calculated. Correlations that make electrons heavier are left out."], "structure": {"cell": {"a": 4.072, "c": 10.433}, "sites": [["Ca", "2a", 0, 0, 0], ["Ni", "2c", 0, 0.5, 0.25], ["Rh", "2d", 0, 0.5, 0.75], ["Ga", "4e", 0, 0, 0.3735]], "relaxed_in": "r²SCAN", "starting_structure": "a calculated one from the Alexandria database"}, "values": {"plasma_frequency_eV": 4.65, "rms_fermi_velocity_1e5_m_per_s": 6.06, "resistivity_times_mean_free_path_1e-16_ohm_m2": 14.4, "lowest_plasma_frequency_eV": 4.28, "highest_plasma_frequency_eV": 5.33, "resistivity_times_mean_free_path_along_best_axis_1e-16_ohm_m2": 11.8, "resistivity_times_mean_free_path_along_worst_axis_1e-16_ohm_m2": 16.1}, "ground_state": {"method": "r²SCAN", "program": "dft", "energy_above_hull_meV_per_atom": 30, "magnetic_order": "none"}, "notes_on_the_results": {"notes": ["The plasma frequency is 4.28 eV in the ab plane and 5.33 along c, with a root mean square of 4.65. On their own k-mesh, these sums have 0.39 states per eV and atom at the Fermi level.", "The resistivity times λ is 16.1 × 10⁻¹⁶ Ω m² in the ab plane and 11.8 along c, with a harmonic mean of 14.4."]}, "run_times": {"this_property": ["r²SCAN single point with band energies, 3 runs (5 atoms, 512 k-points): from 11 s (bands at 89 k-points) to 28 s (bands at 320 k-points) on 4 vCPUs (AMD EPYC), summing to 56 s.", "BoltzTraP2, band interpolation and Boltzmann transport, 2 runs (5 atoms, 5 bands): 7 s (210 irreducible k-points) and 9 s (89 irreducible k-points) on 4 vCPUs (AMD EPYC).", "Together these used 4.8 vCPU-minutes."]}}